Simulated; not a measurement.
{"material": "amorphous Si₄₅B₃₃Al₂₂ oxide", "family": "silicate glasses and oxynitrides", "design": {"base": "Si", "second": "B", "second_percent": 33, "third": "Al", "third_percent": 22, "fourth": null, "fourth_percent": 0, "nitrogen": 0}, "nominal_atomic_percent": {"Al": 8.07, "B": 12.11, "O": 63.3, "Si": 16.51}, "method": "The learned potential PET-MAD-S 1.6 cooled 6 melts of about 99 atoms (starting temperature 4000 to 4500 K) at 110 to 120 K/ps, with its pressure corrected to DFT's, to 45% of their starting temperature, and then to 300 K in a few ps. r²SCAN+rVV10 then relaxed each glass's atoms and volume at 0 K. Springs kept the hot anions from pairing. So fast a quench leaves more disorder than a real glass has, and the composition may really crystallise or unmix. VASP then calculated the cells in r²SCAN+rVV10 at one k-point, without spin. A cell counts as relaxed if no force is over 0.15 eV/Å. A learned potential proposes how the ions follow a strain or a field, and directions in which it slides are pinned. That can leave one cell's modulus a fifth too high. The moduli are Voigt's averages, an upper bound. Neighbours are counted within 1.32 times the cation's usual distance to its three nearest anions, and their means are over the cations. The mean bond length averages each kind of bond's median. The formation energy is from the elements' crystals and molecules, whose runs had their own cutoff and k-meshes, with no correction. The electrons' responses are plain r²SCAN's. The spectrum is of independent electrons on a finer mesh, with the empty bands raised by HSE06's shift. Tauc's line is fitted where α is 30,000 to 200,000 per cm, and no gap is given where it ends well below the cells' lowest transitions. The index is at 633 nm, from ε∞ in a finite field, with that spectrum's dispersion.", "check_against_measurements": {"summary": "Against measurements on dense films and bulk glasses of oxides and oxynitrides, this method's mean error, and its root-mean-square error in a change, were: density 1% low and 5% (45 cases); Young's modulus 18% low and 21% (29 cases); index 1% high and 3% (34 cases); dielectric constant κ 3% low and 37% (76 cases); Tauc gap 13% low and 23% (31 cases, and 1 with no value). Over amorphous materials of all sorts, they were 1% high and 2% for 50 bond lengths, and 1% high and 13% for 53 coordination numbers. No formation energy or thermal conductivity was compared.", "properties": {"density": {"bar": "met", "least_change_taken_as_resolved": "12%"}, "Young's modulus": {"bar": "missed, with an error in a change of 21% (23% among films), against a bar of 11% and 64% for predicting no change", "least_change_taken_as_resolved": "26%"}, "refractive index": {"bar": "missed, with an error in a change of 4.1% among films, against a bar of 3.5% and 19% for predicting no change", "least_change_taken_as_resolved": "7%"}, "dielectric constant κ": {"bar": "missed, with an error in a change of 37% (45% among films), against a bar of 15% and 90% for predicting no change", "least_change_taken_as_resolved": "57%"}, "Tauc gap": {"bar": "missed, with an error in a change of 23%, against a bar of 9% and 39% for predicting no change", "least_change_taken_as_resolved": "26%"}, "mean bond length": {"bar": "missed, with an error in a change of 2.7% among films, against a bar of 2% and 22% for predicting no change", "least_change_taken_as_resolved": "4%"}, "mean coordination number": {"bar": "missed, with an error in a change of 13% (15% among films), against a bar of 10% and 69% for predicting no change", "least_change_taken_as_resolved": "17%"}}}, "density_g_per_cm3": {"mean": 2.245, "standard_error": 0.051, "cells": 6}, "youngs_modulus_gpa": {"mean": 59.137, "standard_error": 3.067, "cells": 6}, "refractive_index": {"mean": 1.503, "standard_error": 0.008, "cells": 4}, "static_dielectric_constant": {"mean": 4.324, "standard_error": 0.094, "cells": 4}, "tauc_gap_ev": {"mean": 7.097, "standard_error": 0.122, "cells": 4}, "mean_coordination": {"mean": 3.706, "standard_error": 0.012, "cells": 6}, "mean_bond_length_angstrom": {"mean": 1.586, "standard_error": 0.003, "cells": 6}, "formation_energy_ev_per_atom": {"mean": -2.85, "standard_error": 0.008, "cells": 6}, "reuss_lower_bound_on_youngs_modulus_gpa": 52.459, "neighbours": {"Al": {"O": {"number": 4.146, "median_distance_angstrom": 1.758}}, "B": {"O": {"number": 3.0, "median_distance_angstrom": 1.367}}, "O": {"Al": {"number": 0.529, "median_distance_angstrom": 1.758}, "B": {"number": 0.574, "median_distance_angstrom": 1.367}, "Si": {"number": 1.045, "median_distance_angstrom": 1.62}}, "Si": {"O": {"number": 4.01, "median_distance_angstrom": 1.62}}}, "spectrum": {"note": "Near and below the gap it includes the defect states that so fast a quench leaves.", "photon_energy_ev": [6.1, 6.6, 7.1, 7.6, 8.1, 8.6, 9.1, 9.6, 10.1], "epsilon_2": [0.0, 0.002, 0.021, 0.066, 0.184, 0.325, 0.576, 0.938, 1.353]}, "notes_on_the_results": {"remarks": ["HSE06's highest filled and lowest empty levels at Γ, which may be a defect's, lie 6.05, 6.48, 6.60, 5.81 eV apart in the cells. It puts the six levels on each side of the gap 1.15 eV further apart, on average, than r²SCAN does.", "Tauc's line is fitted to the cells' mean r²SCAN spectrum of independent electrons, raised by that much, where α is 30,000 to 200,000 cm⁻¹. α first reaches 10,000 cm⁻¹ at 7.50 eV and 100,000 cm⁻¹ at 8.80 eV.", "The cells' own indices are 1.479, 1.507, 1.517, 1.511, and those cells' mean density is 2.271 g/cm³."]}, "run_times": ["melt and quench on the learned potential PET-MAD-S 1.6 (with VASP's single points, to correct its pressure), 6 runs (98 to 101 atoms): 2,856 to 4,295 s each on 4 vCPUs (Intel Xeon).", "r²SCAN+rVV10 relaxation in VASP, 6 runs (98 to 101 atoms): 177 to 959 s each on 16 vCPUs (AMD EPYC, Intel Xeon).", "r²SCAN response to a field in VASP, 4 runs (98 to 101 atoms): 619 to 1,668 s each on 16 vCPUs (AMD EPYC, Intel Xeon).", "r²SCAN response to a field in VASP (again, by damped steps, as the Born charges had missed their sum rule), 2 runs (98 to 101 atoms): 1,639 to 2,380 s each on 16 vCPUs (AMD EPYC).", "r²SCAN+rVV10 force constants in VASP, 4 runs (98 to 101 atoms): 533 to 668 s each on 16 vCPUs (AMD EPYC).", "r²SCAN+rVV10 elastic constants in VASP, 6 runs (98 to 101 atoms): 648 to 1,191 s each on 16 vCPUs (AMD EPYC, Intel Xeon).", "HSE06 levels in VASP, 4 runs (98 to 101 atoms): 82 to 131 s each on 16 vCPUs (AMD EPYC, Intel Xeon).", "r²SCAN optical spectrum in VASP, 4 runs (98 to 101 atoms): 412 to 706 s each on 16 vCPUs (AMD EPYC, Intel Xeon)."]}